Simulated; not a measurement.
{"material": "amorphous SiO₂/largely crystalline HfO₂ with an oxide layer of 75% W and 25% Pb", "family": "dipole layers between amorphous silica and largely crystalline hafnia", "design": {"dopant": "Pb", "codopant": "W", "share": 75}, "added_cations_1e14_per_cm2": {"Pb": 1.81, "W": 5.44}, "method": "Learned potentials made this structure. NEP89 quenched the two films, and PET-MAD relaxed them, and then, with every mass set to 25 u, melted the middle of the stack at 5000 K, held it at 3200 K for 4.5 ps, cooled it to 1400 K in 9 ps and then to 100 K, and relaxed it. r²SCAN at 500 eV (PAW, Γ point, dipole correction) then relaxed it for up to 12 steps, towards 0.12 eV/Å. Atoms tagged 0 stayed where the potentials put them, and those tagged 2 moved as one body. The undoped stacks' and crystalline oxides' values were calculated beforehand in the DFT code, with the same PAW files. A threshold shift is the vacuum step of a blank, which is the same stack with a layer of HfO₂, less this stack's.", "check_against_measurements": "This method missed its check: for six elements, differences between mean shifts were 0.32 V off, where 0.25 was allowed and predicting no change gives 0.44. That supports a large change's direction, and not its size. The other quantities are unchecked. No measured shift was compared for Pb. No measured shift was compared for W.", "limits": "There is no silicon channel, gate metal or fixed charge, and the layer was put at the interface by hand. The potentials have no explicit long-range electrostatics. PET-MAD's energies favour large dipoles more than r²SCAN's do, so it probably exaggerates differences between layers. The slab's free faces can set its gap. The melt's height is fixed by an assumed volume for each oxide, which the added thickness mostly repeats.", "note": "This is one small glass. Its step scatters from glass to glass by 0.6 to 1.2 V, depending on the layer, so only the mean of many is a prediction. A state's shares are as the DFT code divides it among the atoms, and another division would give other shares.", "zero_of_the_shifts": "The blank only adds HfO₂ to HfO₂, which should shift nothing, yet its vacuum step lies 0.26 ± 0.05 V from that of the stack with no layer, for an unknown cause. So the zero of these shifts is unsure by about that much, and those from the blank were mostly more negative than the measured ones.", "threshold_shift_of_all_cells_V": {"mean": -0.523, "standard_error": 0.065, "cells": 128, "mean_from_the_stack_with_no_layer": -0.258}, "r2SCAN": {"vacuum_step_hafnia_less_silica_eV": -0.585, "slab_gap_eV": 2.704, "highest_filled_state_shares": {"O": 0.96, "Si": 0.0, "Hf": 0.04, "W": 0.0, "Pb": 0.0}, "lowest_empty_state_shares": {"O": 0.4, "Si": 0.0, "Hf": 0.04, "W": 0.56, "Pb": 0.0}, "threshold_shift_V": -1.042, "largest_force_left_eV_per_angstrom": 0.104, "dopants": {"Pb": {"effective_coordination_number": 3.39, "oxygen_bond_angstrom": 2.384, "share_of_its_oxygens_on_Si": 0.38, "share_of_its_oxygens_on_Hf": 0.38}, "W": {"effective_coordination_number": 4.27, "oxygen_bond_angstrom": 1.818, "share_of_its_oxygens_on_Si": 0.08, "share_of_its_oxygens_on_Hf": 0.58}}, "Si_O_Si_bridges": 46, "oxygens_on_one_Si": 4, "O_O_bonds": 0}, "structure_from_the_learned_potentials": {"cell_angstrom": [10.5, 10.5, 31.0], "elements": "O O O Si O Si Si Si O O O O O O Si O Si Si O O O O O O Si O Si O O Si Si Si O Si O O O Si Si O O O O O O O O Si O O O Si O Si O O O O O O Si O Si O Si O Si O Si O Si O O O O O O O Hf O O O O O O Hf Hf Hf O Hf O Hf O O Hf O O O O O O O O O O Hf O O Hf O O O O Hf O Hf Hf O O O O Hf O Hf O O Hf O O O Hf Hf O O Hf Hf Hf Hf O Hf Hf O O Hf O O O W O W O Pb O W O O Pb O O O O W O O O O W O O W O O", "tags": "1010001111111110011110001100010101011111001110111010111000000010011100001121121121221222111112221212112112221122111122222121122111112122222122211111111111111111111111111111", "positions_angstrom": [[5.999, 7.528, 11.701], [4.009, 0.845, 6.042], [1.249, 1.842, 12.773], [4.506, 9.771, 6.157], [3.148, 3.468, 6.509], [2.521, 4.906, 7.106], [3.542, 4.82, 10.038], [9.094, 2.962, 9.567], [5.679, 10.098, 12.631], [10.355, 6.002, 10.82], [9.235, 2.62, 12.778], [6.542, 8.605, 17.17], [2.486, 5.649, 10.911], [8.721, 6.838, 12.7], [5.313, 1.183, 12.437], [4.399, 2.02, 8.402], [7.486, 9.611, 6.348], [3.855, 1.796, 9.93], [2.073, 0.135, 14.77], [2.874, 0.478, 10.172], [5.972, 9.717, 10.13], [7.993, 0.663, 6.207], [10.472, 0.589, 6.591], [8.596, 8.468, 5.934], [5.386, 9.012, 11.48], [7.685, 6.184, 10.34], [9.773, 7.464, 6.49], [3.448, 8.718, 5.446], [9.188, 4.302, 8.619], [2.315, 0.762, 13.32], [3.411, 1.947, 7.104], [8.99, 6.827, 11.075], [0.634, 7.739, 5.6], [0.209, 2.875, 12.115], [2.069, 1.305, 7.763], [1.905, 9.942, 12.366], [1.341, 6.897, 12.927], [8.133, 5.702, 13.711], [1.152, 5.767, 11.825], [7.847, 3.057, 10.626], [2.666, 6.396, 6.398], [0.243, 10.16, 8.987], [9.341, 8.323, 10.494], [3.212, 3.242, 10.326], [0.804, 4.322, 12.491], [9.349, 5.873, 6.417], [3.826, 8.724, 11.19], [2.482, 9.54, 10.886], [1.492, 8.458, 10.172], [8.902, 1.745, 8.485], [5.123, 1.603, 10.892], [9.834, 4.478, 7.131], [5.08, 5.259, 10.445], [7.752, 3.041, 12.263], [10.437, 2.744, 10.492], [1.863, 9.152, 7.286], [10.144, 7.732, 8.067], [6.03, 9.548, 5.575], [9.42, 3.087, 6.325], [0.948, 4.583, 7.28], [9.185, 1.55, 6.885], [3.348, 5.159, 8.463], [6.091, 6.529, 10.388], [7.209, 9.273, 7.911], [2.166, 7.961, 6.171], [6.62, 2.044, 12.872], [0.033, 8.607, 9.41], [7.07, 6.449, 14.714], [1.078, 0.036, 7.647], [4.611, 9.432, 7.754], [5.838, 8.989, 8.709], [5.655, 7.423, 9.098], [3.203, 9.633, 21.282], [5.796, 4.106, 21.921], [1.686, 4.28, 25.502], [4.419, 9.906, 18.557], [6.911, 3.863, 17.097], [4.125, 0.771, 25.552], [1.323, 9.449, 21.359], [9.218, 9.492, 20.12], [1.721, 2.533, 23.545], [1.206, 10.349, 19.346], [1.685, 0.78, 25.498], [6.938, 7.774, 25.503], [8.273, 10.234, 17.769], [5.562, 4.274, 24.029], [0.314, 4.276, 24.026], [8.231, 6.023, 25.126], [6.684, 9.317, 19.787], [6.716, 2.377, 21.215], [1.988, 8.176, 17.009], [1.515, 4.962, 20.494], [10.477, 0.37, 16.968], [4.128, 4.273, 25.553], [5.562, 0.772, 24.03], [9.375, 0.776, 25.554], [1.771, 7.929, 19.698], [1.723, 9.524, 23.544], [5.477, 7.763, 21.841], [9.378, 4.275, 25.552], [5.855, 4.709, 19.35], [4.154, 3.633, 17.396], [9.694, 2.528, 23.736], [4.84, 6.2, 16.758], [3.552, 5.175, 20.596], [8.229, 9.523, 25.128], [9.699, 9.528, 23.739], [4.446, 2.523, 23.739], [4.649, 8.888, 20.254], [8.32, 7.99, 22.011], [6.972, 6.025, 23.543], [9.697, 6.025, 23.733], [9.648, 1.648, 19.308], [10.057, 2.518, 21.2], [1.167, 3.143, 20.114], [7.983, 8.014, 18.651], [8.228, 2.525, 25.129], [4.447, 9.522, 23.736], [6.974, 9.519, 23.545], [6.937, 4.277, 25.499], [1.687, 7.774, 25.496], [4.102, 5.327, 18.491], [1.723, 6.022, 23.54], [6.162, 0.25, 18.052], [2.062, 5.588, 18.48], [4.448, 6.022, 23.736], [0.311, 0.778, 24.029], [5.89, 0.584, 21.834], [8.321, 3.642, 20.523], [0.015, 4.485, 21.92], [7.624, 9.814, 21.61], [7.821, 4.721, 18.748], [9.379, 7.773, 25.549], [6.353, 1.724, 19.322], [0.314, 7.774, 24.024], [5.566, 7.772, 24.029], [2.978, 6.022, 25.125], [2.977, 2.524, 25.128], [4.127, 7.772, 25.553], [9.303, 6.412, 21.535], [2.979, 9.521, 25.127], [6.971, 2.523, 23.546], [6.934, 0.773, 25.499], [5.502, 5.884, 21.072], [7.089, 1.381, 16.369], [7.66, 6.413, 20.122], [0.395, 7.686, 21.916], [8.862, 0.911, 16.047], [1.25, 3.733, 15.958], [1.075, 7.256, 18.191], [7.751, 6.403, 17.543], [0.775, 8.508, 14.246], [10.36, 6.064, 19.785], [5.526, 2.891, 16.44], [5.281, 3.409, 14.845], [0.454, 0.746, 21.861], [2.659, 0.312, 17.046], [9.42, 2.519, 15.58], [4.802, 1.16, 16.713], [8.379, 1.213, 21.57], [9.295, 5.087, 14.659], [10.02, 0.025, 18.799], [9.972, 8.267, 18.111], [9.518, 3.989, 17.789], [3.842, 1.336, 13.139], [4.755, 7.084, 19.398], [10.22, 4.449, 16.188], [4.986, 8.232, 14.997], [8.894, 10.404, 14.663], [6.003, 7.291, 15.975], [7.435, 4.535, 12.844], [0.206, 6.122, 16.739]]}, "structure_after_r2SCAN": {"cell_angstrom": [10.5, 10.5, 31.0], "elements": "O O O Si O Si Si Si O O O O O O Si O Si Si O O O O O O Si O Si O O Si Si Si O Si O O O Si Si O O O O O O O O Si O O O Si O Si O O O O O O Si O Si O Si O Si O Si O Si O O O O O O O Hf O O O O O O Hf Hf Hf O Hf O Hf O O Hf O O O O O O O O O O Hf O O Hf O O O O Hf O Hf Hf O O O O Hf O Hf O O Hf O O O Hf Hf O O Hf Hf Hf Hf O Hf Hf O O Hf O O O W O W O Pb O W O O Pb O O O O W O O O O W O O W O O", "tags": "1010001111111110011110001100010101011111001110111010111000000010011100001121121121221222111112221212112112221122111122222121122111112122222122211111111111111111111111111111", "positions_angstrom": [[5.978, 7.546, 11.696], [4.009, 0.845, 6.042], [1.18, 1.866, 12.749], [4.506, 9.771, 6.157], [3.148, 3.468, 6.509], [2.521, 4.906, 7.106], [3.515, 4.835, 10.048], [9.065, 2.967, 9.56], [5.686, 10.141, 12.619], [10.317, 6.026, 10.844], [9.169, 2.723, 12.755], [6.137, 8.83, 16.968], [2.45, 5.67, 10.906], [8.617, 6.929, 12.661], [5.278, 1.213, 12.434], [4.399, 2.02, 8.402], [7.486, 9.611, 6.348], [3.839, 1.811, 9.924], [1.951, 0.201, 14.746], [2.863, 0.491, 10.157], [5.96, 9.724, 10.126], [7.993, 0.663, 6.207], [10.472, 0.589, 6.591], [8.596, 8.468, 5.934], [5.377, 9.038, 11.487], [7.665, 6.201, 10.311], [9.773, 7.464, 6.49], [3.448, 8.718, 5.446], [9.188, 4.302, 8.619], [2.25, 0.787, 13.288], [3.411, 1.947, 7.104], [8.954, 6.864, 11.055], [0.634, 7.739, 5.6], [0.157, 2.922, 12.107], [2.069, 1.305, 7.763], [1.856, 9.969, 12.338], [1.292, 6.933, 12.939], [7.951, 5.794, 13.625], [1.127, 5.798, 11.838], [7.796, 3.061, 10.589], [2.666, 6.396, 6.398], [0.243, 10.16, 8.987], [9.327, 8.35, 10.473], [3.188, 3.254, 10.318], [0.793, 4.347, 12.491], [9.349, 5.873, 6.417], [3.814, 8.76, 11.212], [2.469, 9.559, 10.881], [1.492, 8.46, 10.163], [8.902, 1.745, 8.485], [5.105, 1.621, 10.887], [9.834, 4.478, 7.131], [5.05, 5.275, 10.459], [7.681, 3.103, 12.224], [10.402, 2.768, 10.488], [1.863, 9.152, 7.286], [10.144, 7.732, 8.067], [6.03, 9.548, 5.575], [9.42, 3.087, 6.325], [0.948, 4.583, 7.28], [9.185, 1.55, 6.885], [3.348, 5.159, 8.463], [6.069, 6.537, 10.394], [7.209, 9.273, 7.911], [2.166, 7.961, 6.171], [6.556, 2.118, 12.877], [0.033, 8.611, 9.406], [6.877, 6.508, 14.62], [1.078, 0.036, 7.647], [4.611, 9.432, 7.754], [5.838, 8.989, 8.709], [5.655, 7.423, 9.098], [2.745, 9.89, 21.088], [5.32, 4.333, 21.717], [1.209, 4.506, 25.298], [3.955, 10.188, 18.364], [6.5, 4.097, 16.893], [3.648, 0.997, 25.348], [0.873, 9.675, 21.17], [8.756, 9.706, 19.912], [1.244, 2.759, 23.342], [0.766, 10.592, 19.186], [1.208, 1.006, 25.295], [6.461, 8.0, 25.299], [7.822, 10.512, 17.577], [5.086, 4.5, 23.825], [-0.162, 4.503, 23.823], [7.754, 6.249, 24.923], [6.227, 9.568, 19.581], [6.241, 2.605, 21.019], [1.536, 8.346, 16.813], [1.062, 5.194, 20.313], [10.045, 0.53, 16.783], [3.651, 4.499, 25.349], [5.086, 0.998, 23.826], [8.899, 1.002, 25.351], [1.299, 8.166, 19.509], [1.246, 9.751, 23.341], [5.003, 8.014, 21.64], [8.902, 4.501, 25.348], [5.38, 4.957, 19.157], [3.75, 3.919, 17.159], [9.217, 2.754, 23.533], [4.465, 6.447, 16.55], [3.094, 5.44, 20.412], [7.752, 9.749, 24.924], [9.222, 9.754, 23.535], [3.969, 2.749, 23.535], [4.19, 9.147, 20.058], [7.85, 8.216, 21.805], [6.496, 6.251, 23.34], [9.22, 6.251, 23.53], [9.204, 1.862, 19.114], [9.6, 2.74, 21.004], [0.714, 3.377, 19.92], [7.519, 8.253, 18.481], [7.751, 2.751, 24.926], [3.971, 9.748, 23.533], [6.497, 9.745, 23.342], [6.46, 4.503, 25.296], [1.21, 8.0, 25.292], [3.663, 5.612, 18.269], [1.247, 6.248, 23.336], [5.708, 0.501, 17.842], [1.634, 5.825, 18.322], [3.971, 6.249, 23.533], [-0.165, 1.004, 23.825], [5.422, 0.799, 21.613], [7.839, 3.867, 20.334], [-0.458, 4.712, 21.718], [7.165, 10.044, 21.419], [7.342, 4.953, 18.577], [8.902, 7.999, 25.345], [5.9, 1.974, 19.1], [-0.162, 8.0, 23.82], [5.089, 7.998, 23.826], [2.502, 6.248, 24.921], [2.501, 2.75, 24.924], [3.651, 7.998, 25.349], [8.844, 6.643, 21.342], [2.502, 9.747, 24.923], [6.494, 2.749, 23.343], [6.458, 1.0, 25.296], [5.008, 6.118, 20.894], [6.634, 1.607, 16.13], [7.214, 6.652, 19.913], [-0.072, 7.908, 21.716], [8.407, 1.083, 15.882], [0.913, 3.769, 16.084], [0.6, 7.466, 18.009], [7.288, 6.642, 17.349], [0.639, 8.558, 14.201], [9.902, 6.289, 19.585], [5.109, 3.15, 16.218], [4.876, 3.659, 14.614], [-0.018, 0.968, 21.66], [2.22, 0.768, 16.954], [9.042, 2.694, 15.5], [4.362, 1.437, 16.514], [7.911, 1.442, 21.371], [9.128, 5.152, 14.526], [9.592, 0.236, 18.613], [9.503, 8.486, 17.903], [9.072, 4.194, 17.706], [3.789, 1.328, 13.114], [4.311, 7.347, 19.192], [9.885, 4.539, 16.141], [4.846, 8.327, 14.677], [8.453, 10.601, 14.487], [5.747, 7.428, 15.801], [7.306, 4.612, 12.733], [-0.193, 6.27, 16.595]]}, "run_times": ["melt and quench of 2 cells with the learned potential PET-MAD, 64 runs (172 atoms): 2,232 to 5,396 s each on 4 vCPUs (AMD EPYC, Intel Xeon).", "r²SCAN relaxation, 128 runs (172 atoms): 120 to 1,000 s each on 16 vCPUs (AMD EPYC, Intel Xeon).", "HSE06 single point, 4 runs (172 atoms): 479 to 562 s each on 16 vCPUs (AMD EPYC)."]}